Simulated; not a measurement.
{"formula": "BaRuGe3", "space_group": "I4mm", "property": "Bader charges", "method": {"name": "r²SCAN, with Bader's analysis of the density", "program": "our DFT code", "known_error": "In our tests on over 100 crystals, our DFT code's and VASP's mean charges of an element differed by 0.01 e in the median, and by about 0.3 e at most, in perchlorates, where our DFT code's match a calculation with all the electrons."}, "notes": ["Sites are numbered by element in the order of the structure's list, and are given only where an element's atoms differ by 0.05 e or more.", "A Bader charge is not an oxidation state: in a salt it's usually smaller, and in an alloy it also counts how the atoms share the space.", "Our own script averages the atoms' charges, and gives any maximum of the density on a bond between two like atoms of a non-metal or metalloid to those atoms.", "Electrons between the atoms, as in an electride, count as an atom's unless the density has a maximum there."], "values": {"mean_charges_e": {"Ba": 1.22, "Ru": -0.62, "Ge": -0.2}, "charges_of_unlike_sites_e": {"Ge1": -0.31, "Ge2": -0.15}, "mean_basin_volumes_Å3": {"Ba": 24.1, "Ru": 20.9, "Ge": 20.7}}, "structure": {"cell": {"a": 4.573, "c": 10.253}, "sites": [["Ba", "2a", 0, 0, 0], ["Ru", "2a", 0, 0, 0.3478], ["Ge", "2a", 0, 0, 0.5842], ["Ge", "4b", 0, 0.5, 0.2489]], "relaxed_in": "r²SCAN", "starting_structure": "a calculated one from the Alexandria database"}, "ground_state": {"method": "r²SCAN", "program": "our DFT code", "energy_above_hull_meV_per_atom": 120, "magnetic_order": "none"}, "run_times": {"this_property": ["Our DFT code, r²SCAN single point with Bader charges (5 atoms, 864 k-points): 38 s on 4 vCPUs (Intel Xeon)."]}}